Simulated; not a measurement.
{"formula": "WRuB", "space_group": "Pnma", "property": "electric field gradients and quadrupole couplings", "method": {"name": "r²SCAN", "program": "dft", "known_error": "In our tests on 74 crystals, 83 quadrupole couplings of various elements lay typically 10% from the measured ones, and within 25% four times in five, though small ones can be far off."}, "notes": ["The gradients are for atoms at rest. Vzz is the tensor's principal value of largest size. A coupling is the size of eQVzz/h, for the isotope's tabulated quadrupole moment Q (Stone, IAEA, INDC(NDS)-0833, 2021).", "Spin–orbit coupling is left out, which can move the gradients at and beside W. In our tests it moved some heavy elements' by next to nothing, and Bi's in Bi₂Se₃ by over half.", "We haven't compared a gradient at W with measurement, so the known error doesn't cover it."], "caution": "Some of these results are doubtful; see the notes after them.", "structure": {"cell": {"a": 6.872, "b": 2.822, "c": 7.228}, "sites": [["W", "4c", 0.0122, 0.25, 0.1724], ["Ru", "4c", 0.169, 0.25, 0.5322], ["B", "4c", 0.2624, 0.25, 0.8224]], "relaxed_in": "r²SCAN", "starting_structure": "a calculated one, made by putting other elements into a structure from the Materials Project or the Crystallography Open Database and relaxing it with the learned potential PET-OMat"}, "values": {"sites": {"W": {"Vzz_1e21_V_per_m2": 13.3, "asymmetry": 0.43}, "Ru": {"Vzz_1e21_V_per_m2": -6.85, "asymmetry": 0.21, "isotope": "101Ru", "quadrupole_coupling_size_MHz": 76.2, "highest_NQR_line_MHz": 22.7}, "B": {"Vzz_1e21_V_per_m2": -0.46, "asymmetry": 0.66, "Vzz_axis": "towards a neighbouring Ru", "isotope": "11B", "quadrupole_coupling_size_MHz": 0.453, "highest_NQR_line_MHz": 0.242}}}, "ground_state": {"method": "r²SCAN", "program": "dft", "energy_above_hull_meV_per_atom": 51, "magnetic_order": "none"}, "notes_on_the_results": {"notes": ["By Löwdin's projections, B's p orbital along the axis of Vzz holds 0.94 electrons, and the two across it 0.87 each on average. These counts move charge from anions to cations, so they compare only between sites with like neighbours, and to about 0.03 electron. In our tests an imbalance of under 0.2 electron followed the gradient poorly.", "At W and Ru, a coarser mesh of k-points may change the gradient by up to a quarter, or by 0.04 × 10²¹ V/m² where it is small.", "The remaining notes are on the crystal's structure and ground state.", "Another structure of this formula, one from Alexandria in space group C2/m, lies 19 meV per atom below the crystal."]}, "run_times": {"this_property": ["r²SCAN single point with electric field gradients (12 atoms, 1,344 k-points): 13 s on 16 vCPUs (AMD EPYC).", "r²SCAN single point with electric field gradients (12 atoms, 600 k-points): 22 s on 4 vCPUs (AMD EPYC).", "r²SCAN single point (12 atoms, 600 k-points): 33 s on 4 vCPUs (AMD EPYC).", "Together these used 7.1 vCPU-minutes."]}}